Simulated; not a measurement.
{"formula": "Mg5NiAg", "space_group": "P4/mmm", "property": "relaxed structure and formation energy", "method": {"name": "r²SCAN", "program": "dft", "known_error": "On alloys and other crystals with few anions or none in our tests, it missed measured formation enthalpies by 0.05 eV per atom and volumes by 1.5% on average. Its competing phases and elements may have used any of our builds. Put on one zero, their energies agreed within 0.13 meV per atom in nine of ten, but about one magnetic run in fifty ended in another state."}, "notes": ["A learned potential took the relaxation's first steps, and DFT finished it. No distortion of lower symmetry was looked for, except any that an order of spins or orbitals brings, so the crystal may be unstable against one.", "The hull is built from a list of measured and predicted phases of these elements, in the same method. Most of those were relaxed by a learned potential and then loosely by DFT, which in a few left the potential's cell as it was.", "In our tests the cohesive energies of 22 transition metals missed by 0.4 eV per atom on average, and a compound carries its elements' errors in proportion.", "The states at the Fermi level are averaged over about 0.1 eV.", "A label such as Mg1 counts that element's sites, in the structure's order.", "The formation energy is relative to hcp Mg, ferromagnetic fcc Ni and fcc Ag.", "Our list of phases has no other structure of this formula, so none was compared."], "structure": {"cell": {"a": 4.388, "c": 7.008}, "sites": [["Mg", "1a", 0, 0, 0], ["Mg", "4i", 0, 0.5, 0.2936], ["Ni", "1b", 0, 0, 0.5], ["Ag", "1c", 0.5, 0.5, 0]], "relaxed_in": "r²SCAN", "before_relaxation": {"source": "a calculated one from the Alexandria database", "space_group": "P4/mmm", "cell": {"a": 4.441, "c": 6.99}, "sites": [["Mg", "1a", 0, 0, 0], ["Mg", "4i", 0, 0.5, 0.2926], ["Ni", "1b", 0, 0, 0.5], ["Ag", "1c", 0.5, 0.5, 0]]}}, "values": {"formation_energy_eV_per_atom": -0.043, "energy_above_hull_meV_per_atom": 84, "cohesive_energy_eV_per_atom": 2.34, "band_gap_eV": 0.0, "states_at_fermi_level_per_eV_per_atom": 0.42, "unenhanced_sommerfeld_coefficient_mJ_per_K2_per_mol_of_atoms": 0.99, "density_g_per_cm3": 3.55, "volume_Å3_per_atom": 19.27, "magnetic_order": "none", "dimensions_of_bonding": 3, "is_polar": false, "nearest_neighbours_Å": {"Mg–Ni": 2.63, "Mg–Mg": 2.89, "Mg–Ag": 3.01}, "neighbours": {"Mg1": "8 Mg at 3.01 Å and 4 Ag at 3.10 Å", "Mg2": "2 Ni at 2.63 Å (113° apart), 7 Mg (1 at 2.89, 2 at 3.01 and 4 at 3.10 Å) and 2 Ag at 3.01 Å", "Ni": "8 Mg at 2.63 Å [cube]", "Ag": "12 Mg (8 at 3.01 and 4 at 3.10 Å) [cuboctahedron]"}, "lowest_mixture_of_other_formulas": [{"formula": "Mg2Ni", "space_group": "P6_222", "share_of_atoms": 0.429, "formation_energy_eV_per_atom": -0.123, "structure_is_from": "the Materials Project"}, {"formula": "Mg26Ag7", "space_group": "Fm-3", "share_of_atoms": 0.393, "formation_energy_eV_per_atom": -0.117, "structure_is_from": "the Materials Project"}, {"formula": "Mg2Ag", "space_group": "Fd-3m", "share_of_atoms": 0.179, "formation_energy_eV_per_atom": -0.16, "structure_is_from": "Alexandria"}], "energy_above_that_mixture_meV_per_atom": 84}, "notes_on_the_results": {"notes": ["No lower state came from starting with parallel or opposed spins."]}, "run_times": {"relaxation_and_ground_state": ["The learned potential PET-OMat, first guess at the structure, which DFT may not use (7 atoms): 7 s on 4 vCPUs (Intel Xeon).", "r²SCAN single point, 8 runs: from 7 s (7 atoms, 256 k-points, light settings) to 24 s (14 atoms, 128 k-points, spin-polarised, light settings) on 4 vCPUs (AMD EPYC), summing to 1.9 min.", "r²SCAN single point (14 atoms, 128 k-points, spin-polarised, light settings): 12 s on 16 vCPUs (AMD EPYC).", "r²SCAN relaxation (7 atoms, 294 k-points, 5 steps): 16 s on 4 vCPUs (AMD EPYC).", "r²SCAN single point with band energies (7 atoms, 384 k-points, bands at 165 k-points): 15 s on 4 vCPUs (AMD EPYC).", "Together these used 14 vCPU-minutes."]}}